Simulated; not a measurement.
{"series": "Al adatoms on Ru(0001), under strain", "what_changes": "the biaxial strain", "about": "These values are gathered from the members' own records, and the series may have further members that aren't given here. A pair of members is compared in the methods that have both. The methods disagree on it if two put it in opposite orders, each by more than any stated margin, and it's otherwise too close to tell if one is within that margin. Signs are counted likewise. A percentage is null where the mean size is within the margin. Agreement between methods doesn't show that they're right.", "quantities": [{"quantity": "barrier for hopping, in the easiest direction, in eV", "methods_and_checks": [{"for": ["3% of biaxial compression", "1.5% of biaxial compression", "1.5% of biaxial tension", "3% of biaxial tension"], "about": "Plane-wave PAW in the DFT code. Sites and paths were searched on a learned potential that was corrected to each member's first method, and were converged in every semilocal one, while any hybrid's values are single points. A barrier for hopping is the highest saddle on the lowest route that was found from the adatom's lowest site to a copy of it, less that site's energy. On flat faces, mostly of metals, r²SCAN+rVV10's barriers have a median error of 26% against 87 measurements, which misses our mark of 20%. No strained, capped, alloyed or partly covered metal was among them."}, {"for": ["no strain"], "about": "Plane-wave PAW in the DFT code. Sites and paths were searched on a learned potential that was corrected to each member's first method, and were converged in every semilocal one, while any hybrid's values are single points. A barrier for hopping is the highest saddle on the lowest route that was found from the adatom's lowest site to a copy of it, less that site's energy. On flat faces, mostly of metals, r²SCAN+rVV10's barriers have a median error of 26% against 87 measurements, which misses our mark of 20%."}], "members": [{"member": "3% of biaxial compression", "r²SCAN+rVV10": 0.144, "PBEsol": 0.131, "RPBE": 0.121}, {"member": "1.5% of biaxial compression", "note": "Its own record lists a doubt.", "r²SCAN+rVV10": 0.17, "PBEsol": 0.154, "RPBE": 0.145}, {"member": "no strain", "note": "Its own record lists a doubt.", "r²SCAN+rVV10": 0.199, "PBEsol": 0.18, "RPBE": 0.17}, {"member": "1.5% of biaxial tension", "r²SCAN+rVV10": 0.225, "PBEsol": 0.204, "RPBE": 0.193}, {"member": "3% of biaxial tension", "r²SCAN+rVV10": 0.253, "PBEsol": 0.224, "RPBE": 0.212}], "agreement": {"margin": 0.02, "all methods": {"on_each_member's_sign": {"agree": 5, "disagree": 0}, "on_each_pair's_order": {"agree": 9, "disagree": 0, "too_close_to_tell": 1}}, "PBEsol against r²SCAN+rVV10": {"on_each_member's_sign": {"agree": 5, "disagree": 0}, "on_each_pair's_order": {"agree": 9, "disagree": 0, "too_close_to_tell": 1}, "mean_difference": -0.0196, "mean_absolute_difference_as_percent_of_the_mean_size": 9.9, "mean_absolute_difference_in_changes_between_members_as_percent_of_their_mean_size": 13.6}, "RPBE against r²SCAN+rVV10": {"on_each_member's_sign": {"agree": 5, "disagree": 0}, "on_each_pair's_order": {"agree": 9, "disagree": 0, "too_close_to_tell": 1}, "mean_difference": -0.03, "mean_absolute_difference_as_percent_of_the_mean_size": 15.1, "mean_absolute_difference_in_changes_between_members_as_percent_of_their_mean_size": 15.8}}}, {"quantity": "adsorption energy, in eV", "methods_and_checks": ["Plane-wave PAW in the DFT code. Sites and paths were searched on a learned potential that was corrected to each member's first method, and were converged in every semilocal one, while any hybrid's values are single points. An adsorption energy is from the clean slab and the free atom, and is negative where the atom binds. Against 26 measured adsorption energies of metal atoms, nearly all on metals, r²SCAN+rVV10's median error is 26% (0.53 eV; always guessing the measured median gives 15%), and it binds too strongly in 21. That misses our mark of 10%."], "members": [{"member": "3% of biaxial compression", "r²SCAN+rVV10": -4.219, "PBEsol": -4.229, "RPBE": -3.497}, {"member": "1.5% of biaxial compression", "note": "Its own record lists a doubt.", "r²SCAN+rVV10": -4.368, "PBEsol": -4.373, "RPBE": -3.622}, {"member": "no strain", "note": "Its own record lists a doubt.", "r²SCAN+rVV10": -4.505, "PBEsol": -4.5, "RPBE": -3.736}, {"member": "1.5% of biaxial tension", "r²SCAN+rVV10": -4.649, "PBEsol": -4.634, "RPBE": -3.855}, {"member": "3% of biaxial tension", "r²SCAN+rVV10": -4.766, "PBEsol": -4.741, "RPBE": -3.951}], "agreement": {"margin": 0.02, "all methods": {"on_each_member's_sign": {"agree": 5, "disagree": 0}, "on_each_pair's_order": {"agree": 10, "disagree": 0}}, "PBEsol against r²SCAN+rVV10": {"on_each_member's_sign": {"agree": 5, "disagree": 0}, "on_each_pair's_order": {"agree": 10, "disagree": 0}, "mean_difference": 0.006, "mean_absolute_difference_as_percent_of_the_mean_size": 0.3, "mean_absolute_difference_in_changes_between_members_as_percent_of_their_mean_size": 6.5}, "RPBE against r²SCAN+rVV10": {"on_each_member's_sign": {"agree": 5, "disagree": 0}, "on_each_pair's_order": {"agree": 10, "disagree": 0}, "mean_difference": 0.769, "mean_absolute_difference_as_percent_of_the_mean_size": 17.1, "mean_absolute_difference_in_changes_between_members_as_percent_of_their_mean_size": 17.0}}}]}